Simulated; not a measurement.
{"formula": "Tl6SeI4", "space_group": "P4/mnc", "property": "the band gap in LAK, TASK, mTASK or HLE17, semilocal stand-ins for a hybrid", "method": {"name": "a meta-GGA made for gaps, starting from the crystal as relaxed in r²SCAN+rVV10", "program": "VASP 6.6.1", "settings": {"functional": "LAK"}, "run_in": "LAK", "in_general": "Each meta-GGA is self-consistent on the ground state's structure and magnetic order, without spin–orbit coupling. Against measured gaps, our mean signed errors for s–p semiconductors and for insulators over 4.5 eV were: TASK +0.1 and −0.5 eV, mTASK +0.4 and +0.5, LAK −0.2 and −2.4, HLE17 −0.3 and −1.7, and r²SCAN −0.6 and −2.5. All were low for oxides with empty d shells, and TASK averaged −0.7 in oxides and fluorides. VASP gives the levels, and our own scripts find the band edges. Any check in GPAW calls Libxc through a wrapper of our own for LAK and HLE17, and makes some of its PAW files afresh."}, "values": {"band_gap_in_LAK_in_eV": 1.9, "excess_of_the_least_direct_gap_over_the_band_gap_in_LAK_in_eV": 0}, "structure": {"cell": {"a": 9.126, "c": 9.696}, "sites": [["Tl", "4e", 0, 0, 0.3064], ["Tl", "8h", 0.1106, 0.3181, 0], ["Se", "2a", 0, 0, 0], ["I", "8g", 0.1632, 0.6632, 0.25]], "relaxed_in": "r²SCAN+rVV10", "starting_structure": "a measured one from the Crystallography Open Database"}, "notes_on_the_results": {"notes": ["Band gap in LAK, by VASP, on the structure that r²SCAN+rVV10 gave: 1.90 eV, direct, at Γ.", "Band gap in r²SCAN+rVV10 itself, by our DFT code in the ground state: 1.67 eV, direct, at Γ."]}, "run_times": {"this_calculation": ["VASP, LAK ground state and band-edge search (22 atoms, 3×3×3 k-mesh): 34 min on 16 vCPUs (AMD EPYC)."]}}